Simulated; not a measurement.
{"material": "amorphous Al₃₄Hf₃₄Y₃₂ oxynitride with 32% N", "family": "amorphous high-κ oxides", "design": {"base": "Al", "second": "Y", "second_percent": 32, "third": "Hf", "third_percent": 34, "fourth": null, "fourth_percent": 0, "nitrogen": 32}, "nominal_atomic_percent": {"Al": 13.94, "Hf": 13.94, "N": 18.88, "O": 40.13, "Y": 13.12}, "method": "One cell of this glass, which learned potentials quenched from the melt and DFT then relaxed. One cell's values scatter about the glass's. Springs kept the hot anions from pairing. So fast a quench leaves more disorder than a real glass has, and the composition may really crystallise or unmix. VASP then calculated the cells in r²SCAN+rVV10 at one k-point, without spin. A cell counts as relaxed if no force is over 0.15 eV/Å. A learned potential proposes how the ions follow a strain or a field, and directions in which it slides are pinned. That can leave one cell's modulus a fifth too high. The moduli are Voigt's averages, an upper bound. Neighbours are counted within 1.32 times the cation's usual distance to its three nearest anions, and their means are over the cations. The mean bond length averages each kind of bond's median. The formation energy is from the elements' crystals and molecules, whose runs had their own cutoff and k-meshes, with no correction. The electrons' responses are plain r²SCAN's. The spectrum is of independent electrons on a finer mesh, with the empty bands raised by HSE06's shift. Tauc's line is fitted where α is 30,000 to 200,000 per cm, and no gap is given where it ends well below the cells' lowest transitions. The index is at 633 nm, from ε∞ in a finite field, with that spectrum's dispersion.", "check_against_measurements": {"summary": "Against measurements on dense films and bulk glasses of oxides and oxynitrides, this method's mean error, and its root-mean-square error in a change, were: density 1% low and 5% (45 cases); Young's modulus 18% low and 21% (29 cases); index 1% high and 3% (34 cases); dielectric constant κ 3% low and 37% (76 cases); Tauc gap 13% low and 23% (31 cases, and 1 with no value). Over amorphous materials of all sorts, they were 1% high and 2% for 50 bond lengths, and 1% high and 13% for 53 coordination numbers. No formation energy or thermal conductivity was compared.", "properties": {"density": {"bar": "met", "least_change_taken_as_resolved": "12%"}, "Young's modulus": {"bar": "missed, with an error in a change of 21% (23% among films), against a bar of 11% and 64% for predicting no change", "least_change_taken_as_resolved": "26%"}, "refractive index": {"bar": "missed, with an error in a change of 4.1% among films, against a bar of 3.5% and 19% for predicting no change", "least_change_taken_as_resolved": "7%"}, "dielectric constant κ": {"bar": "missed, with an error in a change of 37% (45% among films), against a bar of 15% and 90% for predicting no change", "least_change_taken_as_resolved": "57%"}, "Tauc gap": {"bar": "missed, with an error in a change of 23%, against a bar of 9% and 39% for predicting no change", "least_change_taken_as_resolved": "26%"}, "mean bond length": {"bar": "missed, with an error in a change of 2.7% among films, against a bar of 2% and 22% for predicting no change", "least_change_taken_as_resolved": "4%"}, "mean coordination number": {"bar": "missed, with an error in a change of 13% (15% among films), against a bar of 10% and 69% for predicting no change", "least_change_taken_as_resolved": "17%"}}}, "atoms_in_the_cell": {"Al": 14, "Hf": 14, "N": 19, "O": 40, "Y": 13}, "density_g_per_cm3": 6.057, "youngs_modulus_gpa": 133.231, "mean_coordination": 5.268, "mean_bond_length_angstrom": 2.099, "formation_energy_ev_per_atom": -2.903, "static_dielectric_constant": 14.578, "refractive_index": 2.096, "tauc_gap_ev": 3.797, "bulk_modulus_gpa": 123.359, "shear_modulus_gpa": 50.467, "electronic_dielectric_constant": 4.208, "hse06_gap_between_levels_at_gamma_ev": 3.484, "failures": [], "structure_from_the_learned_potential": {"cubic_cell_side_angstrom": 11.088, "positions_angstrom": {"Al": [[6.274, 0.248, 3.536], [6.814, 7.6, 7.766], [9.385, 10.962, 2.568], [8.077, 2.729, 3.878], [4.261, 0.347, 0.911], [0.808, 9.966, 4.751], [2.718, 3.381, 4.712], [3.503, 0.494, 3.908], [1.134, 10.552, 1.882], [0.156, 4.306, 3.552], [3.336, 5.903, 10.441], [7.575, 8.549, 2.825], [6.984, 2.038, 8.811], [3.234, 8.383, 1.72]], "Hf": [[0.831, 8.115, 8.825], [0.379, 4.986, 10.944], [3.823, 8.502, 8.178], [3.915, 5.655, 7.06], [9.731, 10.759, 10.597], [6.141, 2.926, 6.417], [4.617, 8.588, 5.082], [9.771, 2.432, 8.745], [9.189, 4.446, 5.975], [6.65, 6.118, 4.916], [5.986, 9.145, 11.01], [10.712, 7.979, 2.428], [1.272, 6.617, 5.518], [1.838, 0.44, 9.681]], "N": [[10.007, 3.798, 10.241], [6.947, 7.927, 1.235], [9.504, 3.956, 3.977], [3.935, 2.032, 5.017], [3.184, 1.39, 10.947], [5.349, 1.133, 2.196], [2.967, 6.66, 8.724], [2.861, 5.104, 5.391], [4.905, 3.998, 7.608], [7.04, 4.084, 5.002], [0.04, 10.779, 3.293], [9.791, 9.307, 1.25], [7.774, 3.32, 7.72], [8.336, 0.998, 9.385], [2.35, 9.682, 8.889], [5.554, 6.871, 6.498], [2.284, 4.322, 10.727], [5.672, 8.472, 9.101], [3.598, 6.776, 0.966]], "O": [[2.64, 1.673, 8.281], [1.526, 8.821, 1.745], [7.726, 8.942, 7.03], [3.524, 8.011, 3.484], [10.21, 2.761, 6.773], [7.886, 6.714, 8.814], [4.896, 10.452, 4.233], [5.717, 0.043, 10.735], [0.231, 7.686, 7.031], [10.192, 6.335, 1.293], [8.367, 6.36, 5.908], [9.074, 1.277, 3.739], [9.064, 0.849, 1.085], [3.029, 7.779, 6.235], [10.968, 5.316, 5.926], [0.528, 8.244, 4.473], [1.081, 2.926, 4.256], [2.646, 0.417, 2.352], [2.372, 10.756, 5.099], [0.24, 3.916, 1.751], [4.76, 9.758, 6.807], [10.657, 10.41, 5.94], [0.684, 0.22, 0.37], [4.977, 5.184, 10.306], [6.18, 2.797, 10.153], [9.053, 7.993, 3.672], [7.626, 10.328, 2.986], [6.374, 8.018, 4.105], [7.366, 3.125, 2.239], [0.966, 5.911, 3.508], [7.707, 5.372, 0.208], [0.117, 6.684, 9.968], [6.698, 1.618, 4.601], [4.207, 9.636, 1.002], [7.904, 9.588, 10.275], [10.406, 9.174, 9.475], [5.427, 5.453, 3.219], [5.865, 1.186, 7.686], [3.21, 3.623, 2.87], [11.012, 0.928, 9.201]], "Y": [[5.847, 6.036, 1.135], [5.342, 3.119, 3.316], [7.049, 1.489, 0.633], [3.685, 0.599, 6.794], [3.16, 5.824, 2.998], [10.699, 1.41, 5.076], [9.533, 8.437, 5.883], [3.913, 3.073, 9.61], [9.071, 4.271, 1.435], [8.951, 7.551, 10.742], [6.922, 4.857, 9.298], [6.935, 10.377, 8.377], [1.972, 2.523, 1.379]]}}, "structure_relaxed_by_dft": {"cubic_cell_side_angstrom": 11.063, "positions_angstrom": {"Al": [[6.274, 0.232, 3.534], [6.797, 7.587, 7.755], [9.381, 10.927, 2.535], [8.03, 2.701, 3.858], [4.227, 0.335, 0.915], [0.81, 9.999, 4.73], [2.72, 3.377, 4.701], [3.548, 0.51, 3.877], [1.137, 10.528, 1.877], [0.129, 4.418, 3.707], [3.338, 5.887, 10.427], [7.57, 8.517, 2.833], [6.965, 2.04, 8.789], [3.235, 8.364, 1.752]], "Hf": [[0.808, 8.077, 8.787], [0.398, 4.982, 10.979], [3.807, 8.472, 8.192], [3.889, 5.651, 7.033], [9.709, 10.738, 10.552], [6.099, 2.905, 6.388], [4.605, 8.574, 5.09], [9.743, 2.434, 8.709], [9.135, 4.428, 5.931], [6.628, 6.111, 4.915], [5.973, 9.098, 11.021], [10.707, 7.93, 2.438], [1.297, 6.661, 5.438], [1.811, 0.435, 9.658]], "N": [[10.036, 3.757, 10.234], [6.968, 7.873, 1.24], [9.442, 3.907, 3.938], [3.952, 2.049, 5.026], [3.166, 1.386, 10.914], [5.306, 1.105, 2.216], [2.945, 6.621, 8.704], [2.858, 5.127, 5.327], [4.874, 4.001, 7.576], [7.033, 4.069, 4.983], [0.058, 10.831, 3.281], [9.791, 9.292, 1.261], [7.756, 3.306, 7.69], [8.301, 0.998, 9.377], [2.324, 9.644, 8.896], [5.528, 6.883, 6.489], [2.304, 4.307, 10.774], [5.663, 8.432, 9.108], [3.639, 6.794, 0.942]], "O": [[2.603, 1.666, 8.252], [1.529, 8.801, 1.766], [7.693, 8.939, 7.017], [3.509, 7.959, 3.505], [10.222, 2.814, 6.751], [7.879, 6.707, 8.794], [4.907, 10.423, 4.248], [5.674, 0.024, 10.708], [0.198, 7.541, 6.998], [10.156, 6.323, 1.294], [8.349, 6.34, 5.918], [9.013, 1.246, 3.723], [9.066, 0.87, 1.067], [3.002, 7.772, 6.247], [10.96, 5.252, 5.562], [0.523, 8.286, 4.46], [1.078, 2.958, 4.259], [2.652, 0.413, 2.339], [2.398, 10.735, 5.063], [0.259, 3.968, 1.816], [4.741, 9.73, 6.835], [10.646, 10.415, 5.942], [0.677, 0.203, 0.361], [4.973, 5.17, 10.283], [6.16, 2.788, 10.136], [9.044, 7.975, 3.684], [7.605, 10.294, 2.941], [6.37, 8.012, 4.116], [7.326, 3.098, 2.21], [0.985, 6.016, 3.395], [7.725, 5.332, 0.201], [0.159, 6.679, 9.985], [6.67, 1.605, 4.597], [4.22, 9.611, 1.057], [7.869, 9.589, 10.299], [10.345, 9.129, 9.42], [5.427, 5.443, 3.223], [5.829, 1.19, 7.674], [3.215, 3.588, 2.856], [10.951, 0.905, 9.162]], "Y": [[5.872, 5.984, 1.136], [5.332, 3.104, 3.29], [7.026, 1.447, 0.62], [3.65, 0.586, 6.774], [3.15, 5.782, 2.928], [10.661, 1.443, 5.023], [9.507, 8.436, 5.888], [3.895, 3.056, 9.591], [9.083, 4.183, 1.428], [8.939, 7.528, 10.738], [6.913, 4.848, 9.277], [6.877, 10.356, 8.39], [1.918, 2.506, 1.402]]}}, "run_times": ["melt and quench on the learned potential PET-MAD-S 1.6 (with VASP's single points, to correct its pressure), 6 runs (98 to 100 atoms): 5,736 to 8,109 s each on 4 vCPUs (AMD EPYC, Intel Xeon).", "r²SCAN+rVV10 relaxation in VASP, 6 runs (98 to 100 atoms): 288 to 606 s each on 16 vCPUs (AMD EPYC, Intel Xeon).", "r²SCAN response to a field in VASP, 4 runs (100 atoms): 1,252 to 1,715 s each on 16 vCPUs (AMD EPYC).", "r²SCAN+rVV10 force constants in VASP, 4 runs (100 atoms): 467 to 869 s each on 16 vCPUs (AMD EPYC, Intel Xeon).", "r²SCAN+rVV10 elastic constants in VASP, 6 runs (98 to 100 atoms): 808 to 1,021 s each on 16 vCPUs (AMD EPYC, Intel Xeon).", "HSE06 levels in VASP, 4 runs (100 atoms): 257 to 301 s each on 16 vCPUs (AMD EPYC).", "r²SCAN optical spectrum in VASP, 4 runs (100 atoms): 788 to 838 s each on 16 vCPUs (AMD EPYC)."]}